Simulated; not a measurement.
{"material": "amorphous SiO₂/largely crystalline HfO₂ with an oxide layer of 75% Ag and 25% Sr", "family": "dipole layers between amorphous silica and largely crystalline hafnia", "design": {"dopant": "Ag", "codopant": "Sr", "share": 25}, "added_cations_1e14_per_cm2": {"Ag": 5.44, "Sr": 1.81}, "method": "Learned potentials made this structure. NEP89 quenched the two films, and PET-MAD relaxed them, and then, with every mass set to 25 u, melted the middle of the stack at 5000 K, held it at 3200 K for 4.5 ps, cooled it to 1400 K in 9 ps and then to 100 K, and relaxed it. r²SCAN at 500 eV (PAW, Γ point, dipole correction) then relaxed it for up to 12 steps, towards 0.12 eV/Å. Atoms tagged 0 stayed where the potentials put them, and those tagged 2 moved as one body. The undoped stacks' and crystalline oxides' values were calculated beforehand in the DFT code, with the same PAW files. A threshold shift is the vacuum step of a blank, which is the same stack with a layer of HfO₂, less this stack's.", "check_against_measurements": "This method missed its check: for six elements, differences between mean shifts were 0.32 V off, where 0.25 was allowed and predicting no change gives 0.44. That supports a large change's direction, and not its size. The other quantities are unchecked. No measured shift was compared for Ag. Measured with Sr alone, in other stacks: the most negative of five caps of unknown dose (Kirsch et al., Applied Physics Letters, 2008), whose shifts were 0.25 to 0.6 V in size (Sivasubramani et al., VLSI Symposium 2007).", "limits": "There is no silicon channel, gate metal or fixed charge, and the layer was put at the interface by hand. The potentials have no explicit long-range electrostatics. PET-MAD's energies favour large dipoles more than r²SCAN's do, so it probably exaggerates differences between layers. The slab's free faces can set its gap. The melt's height is fixed by an assumed volume for each oxide, which the added thickness mostly repeats.", "note": "This is one small glass. Its step scatters from glass to glass by 0.6 to 1.2 V, depending on the layer, so only the mean of many is a prediction. A state's shares are as the DFT code divides it among the atoms, and another division would give other shares.", "zero_of_the_shifts": "The blank only adds HfO₂ to HfO₂, which should shift nothing, yet its vacuum step lies 0.26 ± 0.05 V from that of the stack with no layer, for an unknown cause. So the zero of these shifts is unsure by about that much, and those from the blank were mostly more negative than the measured ones.", "threshold_shift_of_all_cells_V": {"mean": -1.051, "standard_error": 0.075, "cells": 123, "mean_from_the_stack_with_no_layer": -0.787}, "r2SCAN": {"vacuum_step_hafnia_less_silica_eV": -1.301, "slab_gap_eV": 2.274, "highest_filled_state_shares": {"Si": 0.01, "O": 0.41, "Hf": 0.02, "Ag": 0.54, "Sr": 0.0}, "lowest_empty_state_shares": {"Si": 0.03, "O": 0.39, "Hf": 0.02, "Ag": 0.54, "Sr": 0.02}, "threshold_shift_V": -1.004, "largest_force_left_eV_per_angstrom": 0.095, "dopants": {"Ag": {"effective_coordination_number": 2.95, "oxygen_bond_angstrom": 2.309, "share_of_its_oxygens_on_Si": 0.67, "share_of_its_oxygens_on_Hf": 0.6}, "Sr": {"effective_coordination_number": 5.57, "oxygen_bond_angstrom": 2.535, "share_of_its_oxygens_on_Si": 0.33, "share_of_its_oxygens_on_Hf": 0.83}}, "Si_O_Si_bridges": 41, "oxygens_on_one_Si": 14, "O_O_bonds": 0}, "structure_from_the_learned_potentials": {"cell_angstrom": [10.5, 10.5, 29.0], "elements": "Si O Si Si Si O O Si O O Si O O O O O Si O Si O O O O Si O Si Si O O O O Si O O O Si Si Si O O O Si Si Si Si O Si O O O O O O Si O O Si O O O O O O O O O Si O O Si O O Hf Hf O O O O Hf O Hf O O O O O O O Hf O O O O Hf Hf O O O Hf Hf O O Hf Hf O O O Hf O O O O O O O Hf Hf O Hf O O O O O O O O Hf O Hf O Hf Hf O O Hf O Hf O Hf O Hf Hf O Ag Ag O O Ag Ag Ag O Ag Sr O Sr O", "tags": "0001010000011000011101010110001101000011101101101010110000110100111010112122212111221112112122221221222122112211222122111122111212112112212211111111111111111", "positions_angstrom": [[4.517, 4.554, 6.349], [3.075, 4.313, 7.043], [4.161, 9.939, 6.367], [2.765, 8.604, 11.99], [8.043, 7.101, 6.432], [4.131, 0.817, 10.423], [4.951, 3.144, 5.693], [3.866, 0.668, 8.847], [1.1, 3.578, 8.71], [8.564, 9.489, 8.798], [5.426, 1.963, 6.71], [8.336, 0.009, 11.233], [1.832, 1.965, 11.416], [9.339, 2.092, 8.438], [1.422, 2.11, 6.602], [8.844, 5.83, 5.836], [1.598, 0.598, 7.183], [3.742, 7.862, 15.817], [3.224, 1.165, 11.75], [6.633, 8.632, 10.517], [9.036, 8.365, 6.494], [2.631, 7.974, 13.479], [6.899, 2.22, 7.276], [9.189, 7.95, 16.122], [2.257, 0.732, 8.661], [5.584, 7.466, 10.948], [8.166, 9.169, 10.318], [7.51, 6.721, 7.93], [4.508, 1.939, 8.064], [8.569, 0.456, 6.541], [9.221, 8.061, 10.83], [5.88, 5.73, 16.44], [5.689, 4.797, 7.456], [6.13, 4.323, 13.383], [2.621, 10.382, 6.147], [6.006, 6.187, 8.229], [9.541, 4.578, 6.551], [8.461, 1.982, 7.056], [6.012, 6.904, 12.426], [5.674, 6.278, 9.827], [5.936, 6.92, 17.593], [9.264, 9.726, 7.331], [5.629, 5.807, 13.59], [10.39, 8.092, 11.954], [1.624, 3.633, 7.157], [10.058, 9.429, 12.903], [9.086, 0.25, 12.672], [5.227, 0.574, 5.895], [4.067, 8.069, 11.156], [0.638, 4.596, 6.292], [6.121, 6.511, 14.997], [5.017, 7.252, 7.508], [7.939, 0.418, 13.817], [3.034, 6.944, 14.7], [9.304, 4.631, 8.185], [4.519, 5.859, 5.358], [5.155, 7.275, 5.881], [0.322, 10.137, 7.375], [7.076, 4.662, 16.58], [2.879, 10.184, 12.347], [6.736, 7.377, 5.497], [10.402, 6.709, 12.71], [4.384, 8.617, 5.46], [4.37, 9.854, 8.006], [5.51, 9.688, 17.569], [10.008, 3.317, 10.673], [0.446, 2.719, 11.894], [8.979, 3.137, 6.035], [7.743, 8.708, 16.101], [10.008, 3.449, 9.07], [4.107, 1.973, 12.821], [0.836, 3.945, 12.858], [3.74, 2.828, 22.121], [2.032, 6.858, 19.491], [8.983, 1.417, 21.636], [3.742, 1.456, 23.596], [1.993, 3.946, 21.819], [10.427, 9.001, 16.11], [0.241, 2.832, 22.117], [7.255, 2.44, 20.02], [5.404, 1.033, 19.529], [3.647, 0.12, 19.183], [5.489, 1.418, 21.635], [3.738, 6.716, 23.567], [2.26, 2.832, 17.902], [0.233, 7.99, 19.964], [8.919, 10.108, 18.119], [1.995, 9.203, 21.807], [5.329, 6.513, 19.52], [5.471, 2.286, 17.913], [7.241, 4.277, 23.64], [9.894, 3.894, 15.249], [3.737, 4.274, 23.642], [0.244, 8.086, 22.088], [5.489, 5.424, 23.205], [8.989, 3.943, 21.825], [3.444, 5.518, 19.068], [3.746, 9.512, 23.626], [8.993, 0.162, 23.213], [0.299, 9.292, 18.192], [5.488, 3.944, 21.829], [0.243, 4.276, 23.634], [7.243, 8.083, 22.092], [3.974, 3.761, 18.25], [0.24, 6.716, 23.559], [5.486, 6.671, 21.613], [3.78, 2.575, 20.01], [9.261, 6.46, 19.513], [5.498, 9.201, 21.81], [1.993, 6.676, 21.609], [9.356, 6.649, 15.251], [0.538, 5.616, 19.079], [7.238, 1.458, 23.597], [0.245, 9.514, 23.626], [0.242, 1.457, 23.587], [8.978, 1.137, 19.53], [3.745, 8.084, 22.089], [7.238, 6.716, 23.568], [7.223, 3.527, 18.238], [3.858, 7.851, 19.994], [8.554, 4.786, 18.942], [8.701, 2.191, 17.762], [8.985, 6.672, 21.61], [7.247, 9.513, 23.631], [4.517, 4.813, 16.534], [0.297, 0.114, 19.737], [9.16, 7.565, 17.798], [1.992, 5.424, 23.198], [1.666, 0.188, 17.623], [7.238, 2.83, 22.122], [0.175, 2.562, 19.905], [7.252, 8.931, 18.166], [8.99, 5.424, 23.2], [3.711, 0.085, 15.64], [7.222, 7.59, 19.818], [5.496, 0.162, 23.214], [1.996, 1.42, 21.634], [3.447, 9.567, 17.311], [8.993, 9.201, 21.808], [1.996, 0.162, 23.211], [1.786, 6.017, 15.132], [1.913, 1.417, 19.385], [0.122, 5.409, 14.227], [7.066, 10.408, 19.649], [8.523, 1.307, 15.755], [6.271, 1.831, 13.276], [3.997, 5.894, 13.82], [1.358, 8.345, 11.239], [1.579, 9.965, 14.837], [4.219, 2.206, 15.451], [7.982, 3.892, 14.38], [10.028, 1.575, 12.625], [3.09, 3.844, 13.412], [5.762, 9.191, 14.9], [5.752, 4.621, 19.175], [0.071, 3.825, 17.565], [2.026, 8.129, 17.958]]}, "structure_after_r2SCAN": {"cell_angstrom": [10.5, 10.5, 29.0], "elements": "Si O Si Si Si O O Si O O Si O O O O O Si O Si O O O O Si O Si Si O O O O Si O O O Si Si Si O O O Si Si Si Si O Si O O O O O O Si O O Si O O O O O O O O O Si O O Si O O Hf Hf O O O O Hf O Hf O O O O O O O Hf O O O O Hf Hf O O O Hf Hf O O Hf Hf O O O Hf O O O O O O O Hf Hf O Hf O O O O O O O O Hf O Hf O Hf Hf O O Hf O Hf O Hf O Hf Hf O Ag Ag O O Ag Ag Ag O Ag Sr O Sr O", "tags": "0001010000011000011101010110001101000011101101101010110000110100111010112122212111221112112122221221222122112211222122111122111212112112212211111111111111111", "positions_angstrom": [[4.517, 4.554, 6.349], [3.075, 4.313, 7.043], [4.161, 9.939, 6.367], [2.86, 8.506, 11.974], [8.043, 7.101, 6.432], [4.183, 0.725, 10.409], [4.951, 3.144, 5.693], [3.866, 0.668, 8.847], [1.1, 3.578, 8.71], [8.564, 9.489, 8.798], [5.426, 1.963, 6.71], [8.421, -0.067, 11.232], [1.9, 1.814, 11.359], [9.339, 2.092, 8.438], [1.422, 2.11, 6.602], [8.844, 5.83, 5.836], [1.598, 0.598, 7.183], [4.099, 7.694, 15.667], [3.298, 1.059, 11.746], [6.704, 8.591, 10.485], [9.036, 8.365, 6.494], [2.768, 7.786, 13.418], [6.899, 2.22, 7.276], [9.58, 7.791, 16.003], [2.257, 0.732, 8.661], [5.677, 7.422, 10.932], [8.238, 9.108, 10.309], [7.51, 6.721, 7.93], [4.508, 1.939, 8.064], [8.569, 0.456, 6.541], [9.31, 7.992, 10.767], [6.283, 5.5, 16.317], [5.689, 4.797, 7.456], [6.436, 4.227, 13.146], [2.621, 10.382, 6.147], [6.006, 6.187, 8.229], [9.541, 4.578, 6.551], [8.461, 1.982, 7.056], [6.189, 6.869, 12.38], [5.706, 6.229, 9.822], [6.348, 6.687, 17.467], [9.264, 9.726, 7.331], [5.894, 5.674, 13.474], [10.491, 7.983, 11.885], [1.624, 3.633, 7.157], [10.147, 9.299, 12.859], [9.208, 0.138, 12.648], [5.227, 0.574, 5.895], [4.171, 8.014, 11.139], [0.638, 4.596, 6.292], [6.462, 6.298, 14.882], [5.017, 7.252, 7.508], [8.053, 0.281, 13.792], [3.31, 6.787, 14.605], [9.304, 4.631, 8.185], [4.519, 5.859, 5.358], [5.155, 7.275, 5.881], [0.322, 10.137, 7.375], [7.492, 4.446, 16.459], [2.966, 10.081, 12.369], [6.736, 7.377, 5.497], [10.539, 6.567, 12.577], [4.384, 8.617, 5.46], [4.37, 9.854, 8.006], [5.951, 9.481, 17.5], [10.05, 3.239, 10.669], [0.542, 2.608, 11.835], [8.979, 3.137, 6.035], [8.156, 8.579, 16.008], [10.008, 3.449, 9.07], [4.213, 1.864, 12.781], [1.031, 3.837, 12.742], [4.222, 2.532, 21.983], [2.503, 6.597, 19.352], [9.466, 1.121, 21.498], [4.224, 1.16, 23.458], [2.475, 3.65, 21.681], [10.867, 8.774, 15.992], [0.724, 2.535, 21.979], [7.733, 2.183, 19.872], [5.868, 0.761, 19.378], [4.088, -0.134, 19.073], [5.971, 1.121, 21.497], [4.22, 6.419, 23.428], [2.736, 2.576, 17.765], [0.701, 7.721, 19.828], [9.387, 9.861, 18.031], [2.478, 8.906, 21.669], [5.797, 6.242, 19.398], [5.947, 2.031, 17.771], [7.723, 3.98, 23.502], [10.193, 3.781, 15.133], [4.219, 3.977, 23.504], [0.726, 7.79, 21.95], [5.971, 5.128, 23.067], [9.471, 3.647, 21.687], [3.913, 5.245, 18.973], [4.229, 9.216, 23.488], [9.476, -0.135, 23.075], [0.764, 9.037, 18.075], [5.971, 3.648, 21.691], [0.725, 3.98, 23.496], [7.726, 7.786, 21.954], [4.444, 3.502, 18.143], [0.722, 6.42, 23.421], [5.968, 6.375, 21.475], [4.262, 2.303, 19.874], [9.723, 6.211, 19.356], [5.98, 8.904, 21.672], [2.475, 6.379, 21.471], [9.631, 6.514, 15.094], [1.001, 5.395, 18.864], [7.72, 1.162, 23.459], [0.727, 9.217, 23.488], [0.725, 1.161, 23.448], [9.458, 0.888, 19.406], [4.227, 7.787, 21.951], [7.72, 6.42, 23.43], [7.694, 3.279, 18.095], [4.334, 7.583, 19.859], [9.031, 4.532, 18.798], [9.184, 1.951, 17.629], [9.467, 6.376, 21.472], [7.73, 9.216, 23.493], [4.933, 4.564, 16.413], [0.786, -0.151, 19.618], [9.576, 7.338, 17.656], [2.474, 5.128, 23.06], [2.117, -0.049, 17.483], [7.72, 2.533, 21.984], [0.647, 2.304, 19.765], [7.697, 8.706, 18.072], [9.472, 5.127, 23.062], [4.181, -0.105, 15.542], [7.693, 7.322, 19.69], [5.978, -0.135, 23.076], [2.479, 1.123, 21.496], [3.898, 9.34, 17.188], [9.475, 8.905, 21.67], [2.478, -0.134, 23.073], [2.08, 5.84, 15.066], [2.383, 1.157, 19.252], [0.402, 5.296, 14.113], [7.534, 10.151, 19.552], [8.777, 1.142, 15.66], [6.434, 1.817, 13.189], [4.267, 5.739, 13.726], [1.463, 8.275, 11.198], [1.968, 9.931, 14.806], [4.554, 2.047, 15.427], [8.271, 3.734, 14.225], [10.127, 1.479, 12.604], [3.27, 3.706, 13.461], [6.191, 9.029, 14.769], [6.223, 4.357, 19.044], [0.553, 3.575, 17.398], [2.496, 7.892, 17.845]]}, "run_times": ["melt and quench of 2 cells with the learned potential PET-MAD, 64 runs (157 atoms): 2,708 to 5,599 s each on 4 vCPUs (AMD EPYC, Intel Xeon).", "r²SCAN relaxation, 125 runs (157 atoms): 108 to 845 s each on 16 vCPUs (AMD EPYC, Intel Xeon).", "HSE06 single point, 4 runs (157 atoms): 424 to 968 s each on 16 vCPUs (AMD EPYC, Intel Xeon)."]}